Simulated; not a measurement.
{"formula": "ZrAs2", "space_group": "Pnma", "property": "Seebeck coefficient against doping and temperature", "of": {"carriers": "holes"}, "method": {"name": "Boltzmann equation at a constant relaxation time, on r²SCAN's bands with spin–orbit coupling", "program": "The DFT code and BoltzTraP2 26.3.1", "known_error": "In our tests on six undoped semimetals at 300 K, it had the wrong sign in four, and missed the measured coefficients by 9 to 177 μV/K. In later tests with the DFT code on ScAs and WSi₂, whose bands overlap by over 1 eV, it had the right signs, and missed their small coefficients by up to 7 μV/K. Our only test on a doped crystal whose bands overlap by over 0.1 eV in r²SCAN was Cu₃SbSe₄, which is really a semiconductor, and there it missed measured coefficients by up to 340 μV/K. Our checks add no k-points between the lines that a note describes, so a value can occasionally be off by several times what they show, above all where many bands cross near an edge, as in a supercell."}, "notes": ["Each mass is that of one parabolic band with as many holes and the same conductivity or Seebeck coefficient. Those are of the holes alone, and count the undoped crystal's own among them.", "The values without an axis are for grains of all orientations side by side.", "While one sign of carrier conducts, the coefficient depends on how the relaxation time changes with energy, and not on its length. The second set of values has scattering in proportion to the density of states, which in doped crystals missed measurements by more, nearly always falling short, and sometimes had the wrong sign. Among undoped semimetals it had the measured sign in CoSi, NbP, NbAs, TaAs and ScAs, but on r²SCAN's bands not in Fe₂VAl.", "Doping only moves the Fermi level in the static crystal's bands, which is crude at 10²¹ per cm³. Phonon drag and polarons are left out, and whether the crystal can be so doped or so heated isn't calculated."], "caution": "Some of these results are doubtful; see the notes after them.", "values": {"net_doping_per_cm3": [1e+18, 1e+19, 1e+20, 1e+21], "seebeck_coefficient_microvolt_per_K": {"300 K": [-13, -12, -10, 21], "600 K": [-14, -13, -9, 29], "900 K": [-11, -11, -7, 31]}, "seebeck_coefficient_with_scattering_by_density_of_states_microvolt_per_K": {"300 K": [6, 6, 7, 8], "600 K": [11, 12, 13, 19], "900 K": [17, 17, 18, 22]}, "seebeck_coefficient_by_axis_microvolt_per_K": {"a": {"300 K": [-32, -32, -33, 16], "600 K": [-46, -46, -45, 12], "900 K": [-46, -46, -44, 8]}, "b": {"300 K": [11, 11, 15, 20], "600 K": [20, 20, 24, 34], "900 K": [22, 23, 27, 44]}, "c": {"300 K": [null, null, null, 30], "600 K": [-14, -14, -8, 39], "900 K": [-13, -13, -7, 34]}}, "conductivity_over_relaxation_time_1e18_per_ohm_m_s": {"300 K": [65, 65, 63, 78], "600 K": [69, 68, 68, 79], "900 K": [74, 74, 74, 82]}, "conductivity_over_relaxation_time_by_axis_1e18_per_ohm_m_s": {"a": {"300 K": [89, 88, 82, 62], "600 K": [90, 89, 85, 67], "900 K": [93, 92, 89, 76]}, "b": {"300 K": [78, 79, 81, 130], "600 K": [87, 87, 89, 130], "900 K": [98, 98, 99, 130]}, "c": {"300 K": [27, 27, 26, 38], "600 K": [29, 29, 29, 38], "900 K": [33, 33, 33, 39]}}, "undoped_seebeck_coefficient_microvolt_per_K": {"300 K": -13, "600 K": -14, "900 K": -11}, "undoped_seebeck_coefficient_with_scattering_by_density_of_states_microvolt_per_K": {"300 K": 6, "600 K": 11, "900 K": 17}, "undoped_seebeck_coefficient_by_axis_microvolt_per_K": {"a": {"300 K": -32, "600 K": -46, "900 K": -46}, "b": {"300 K": 11, "600 K": 20, "900 K": 22}, "c": {"300 K": null, "600 K": -14, "900 K": -13}}, "undoped_conductivity_over_relaxation_time_1e18_per_ohm_m_s": {"300 K": 65, "600 K": 69, "900 K": 74}, "undoped_conductivity_over_relaxation_time_by_axis_1e18_per_ohm_m_s": {"a": {"300 K": 89, "600 K": 90, "900 K": 93}, "b": {"300 K": 78, "600 K": 87, "900 K": 97}, "c": {"300 K": 27, "600 K": 29, "900 K": 33}}, "undoped_carriers_of_each_sign_per_cm3": {"300 K": 3.2e+20, "600 K": 3.8e+20, "900 K": 4.7e+20}, "fermi_level_below_the_valence_band_top_eV": {"300 K": [0.26, 0.27, 0.28, 0.44], "600 K": [0.27, 0.27, 0.29, 0.44], "900 K": [0.28, 0.28, 0.29, 0.44]}, "conductivity_mass_in_electron_masses": {"300 K": [0.24, 0.24, 0.25, 0.37], "600 K": [0.27, 0.27, 0.27, 0.38], "900 K": [0.31, 0.31, 0.31, 0.41]}, "seebeck_mass_in_electron_masses": {"300 K": [0.54, 0.54, 0.56, 0.75], "600 K": [0.6, 0.6, 0.61, 0.72], "900 K": [0.64, 0.64, 0.65, 0.73]}, "highest_power_factor_over_relaxation_time_1e10_W_per_m_K2_s": {"300 K": 3.3, "600 K": 6.4, "900 K": 8.2}, "doping_at_that_power_factor_per_cm3": {"300 K": 1e+21, "600 K": 1e+21, "900 K": 1e+21}, "seebeck_coefficient_at_that_power_factor_microvolt_per_K": {"300 K": 21, "600 K": 29, "900 K": 31}, "overlap_of_these_bands_eV": 0.39}, "structure": {"cell": {"a": 6.831, "b": 3.714, "c": 9.087}, "sites": [["Zr", "4c", 0.225, 0.25, 0.1612], ["As", "4c", 0.0844, 0.25, 0.8514], ["As", "4c", 0.1179, 0.25, 0.458]], "relaxed_in": "r²SCAN", "starting_structure": "a measured one from the Crystallography Open Database"}, "ground_state": {"method": "r²SCAN", "program": "dft", "energy_above_hull_meV_per_atom": 0, "magnetic_order": "none"}, "notes_on_the_results": {"notes": ["The undoped crystal's own electrons and holes change the coefficient by 10 μV/K or more up to 10²⁰ per cm³ at 300 K, up to 10²¹ at 600 K and up to 10²¹ at 900 K, and the second set's often at heavier doping and lower temperature too. Those values, of which some even have their sign reversed, hang on the overlap, and on giving electrons and holes the same relaxation time. r²SCAN can close a real gap. HSE06 gives these bands no gap.", "The bands have an overlap of 0.39 eV, against an overlap of 0.38 eV without spin–orbit coupling. A narrow gap or an overlap can change much with the method, and these results with it.", "Within 0.3 eV of their top, the valence bands have maxima at a point near k = (0.3, 0, 0.21) (4 valleys). Here k is in the reciprocal axes of the conventional cell. Valleys with a barrier of under 15 meV between them count as one. Where two bands cross, the interpolation can make the crossing look like a valley.", "The sums count the calculated bands' states within 1.2 eV of the band edges, with BoltzTraP2's limit on the Fermi function's argument (fd._FD_XMAX) set to 60. For the second set, our script finds the mean squared velocity at each energy in bins of 0.005 meV, on up to eight randomly shifted k-meshes.", "BoltzTraP2 interpolated the bands from 1,455 k-points that symmetry leaves distinct, and misses further points near the edges by about 4 meV. The crystal's lattice planes lie up to 9.1 Å apart, so each k-point near a band edge was put on a line of 12 across the zone, at right angles to those planes. As a check, the sums were repeated with lines of half as many, and with a Fourier series that is smoother from one line to the next, and on a coarser mesh of the interpolated bands, each time with other random shifts. That changes the given tables of Seebeck coefficients and conductivities by 5% or less, with a coefficient's size taken as at least 86 μV/K and at most 500. Any that it changes by over 5%, or doesn't give, is null, as is an axis's coefficient wherever its conductivity is. So is any mass or power factor that rests on one, or itself changes by over 10%, or whose best doping isn't settled.", "If the real crystal has a gap, even HSE06 may leave it too narrow or closed, since the structure was relaxed without one, which can move the bonds that set it.", "The undoped values hang on the overlap, and the coefficient above all on the assumption that electrons and holes have the same relaxation time. At 300, 600 and 900 K the two sets disagree even in its sign, so the bands alone don't settle it.", "The highest power factor is sought among the dopings of 10¹⁷ to 10²¹ per cm³ that give the coefficient the carriers' own sign, and leave the Fermi level within 0.5 eV of the overlap. At 600 and 900 K it is still rising at one of those limits. At 300, 600 and 900 K its coefficient is under 100 μV/K in size, so the carriers' own conduction of heat would leave a poor thermoelectric.", "The remaining notes are on the crystal's structure and ground state.", "Learned potentials relaxed some other structures of this formula and put them higher, and DFT didn't calculate them, so one may still be lower."]}, "run_times": {"this_property": ["r²SCAN+SOC single point with band energies, 10 runs (12 atoms, 240 k-points): from 43 s (bands at 40 k-points) to 4.2 min (bands at 195 k-points) on 16 vCPUs, summing to 18 min.", "BoltzTraP2, band interpolation and Boltzmann transport, 4 runs (12 atoms, 14 bands): from 52 s to 2.1 min (both of those: 1,455 irreducible k-points) on 4 vCPUs (Intel Xeon), summing to 5.3 min.", "BoltzTraP2, band interpolation and search for valleys (12 atoms, 14 bands, 680 irreducible k-points): 15 s on 4 vCPUs (Intel Xeon).", "Together these used 5.3 vCPU-hours."]}}